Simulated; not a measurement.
{"formula": "EuZn2Ge2", "space_group": "P4/nmm", "property": "relaxed structure and formation energy", "method": {"name": "r²SCAN", "program": "dft", "known_error": "On alloys and other crystals with few anions or none in our tests, it missed measured formation enthalpies by 0.05 eV per atom and volumes by 1.5% on average. Its competing phases and elements may have used one too. Put on one zero, their energies agreed within 0.13 meV per atom in nine of ten, but about one magnetic run in fifty ended in another state."}, "notes": ["A learned potential took the relaxation's first steps, and DFT finished it. No distortion of lower symmetry was looked for, except any that an order of spins or orbitals brings, so the crystal may be unstable against one.", "The hull is built from a list of measured and predicted phases of these elements, in the same method. Most of those were relaxed by a learned potential and then loosely by DFT, which in a few left the potential's cell as it was.", "The states at the Fermi level are averaged over about 0.1 eV.", "A label such as Zn1 counts that element's sites, in the structure's order.", "r²SCAN puts Eu's filled 4f levels too high, which narrows the gap of a compound of divalent Eu or closes it, and its volume can be 5% too small.", "r²SCAN can choose the wrong magnetic order in a metal."], "caution": "Some of these results are doubtful; see the notes after them.", "values": {"formation_energy_eV_per_atom": -0.452, "energy_above_hull_meV_per_atom": 0, "cohesive_energy_eV_per_atom": 3.03, "band_gap_eV": 0.0, "states_at_fermi_level_per_eV_per_atom": 0.29, "unenhanced_sommerfeld_coefficient_mJ_per_K2_per_mol_of_atoms": 0.68, "density_g_per_cm3": 7.29, "volume_Å3_per_atom": 19.5, "magnetic_order": "antiferromagnetic", "kind_of_order_is_decided_in_this_method": false, "net_moment_μB_per_formula_unit": 0.0, "dimensions_of_bonding": 3, "is_polar": false, "nearest_neighbours_Å": {"Zn–Ge": 2.43, "Eu–Ge": 3.28}, "neighbours": {"Eu": "8 Ge (4 at 3.28 and 4 at 3.39 Å) and 8 Zn (4 at 3.29 and 4 at 3.40 Å) [1 more Ge at 4.04 Å]", "Zn1": "4 Ge at 2.58 Å, 4 Zn at 3.05 Å and 4 Eu at 3.40 Å", "Zn2": "5 Ge (1 at 2.43 and 4 at 2.57 Å) and 4 Eu at 3.29 Å", "Ge1": "4 Zn at 2.57 Å, 4 Ge at 3.05 Å and 4 Eu at 3.39 Å [distorted cuboctahedron]", "Ge2": "5 Zn (1 at 2.43 and 4 at 2.58 Å) and 4 Eu at 3.28 Å"}, "lowest_mixture_of_other_formulas": [{"formula": "Eu2Zn5Ge3", "space_group": "Ibam", "share_of_atoms": 0.571, "formation_energy_eV_per_atom": -0.458, "structure_is_by_analogy": true}, {"formula": "Eu3Zn4Ge4", "space_group": "Immm", "share_of_atoms": 0.314, "formation_energy_eV_per_atom": -0.581, "structure_is_by_analogy": true}, {"formula": "Ge", "share_of_atoms": 0.114}], "energy_above_that_mixture_meV_per_atom": -8}, "measured": ["Measured on EuZn2Ge2 (I4/mmm): saturation moment per atom 1.32 μB (powder, in a saturating field, 2 K, magnetization at 5.5 T)."], "structure": {"origin_choice": 2, "cell": {"a": 4.313, "c": 10.484}, "sites": [["Eu", "2c", 0.25, 0.25, 0.2502], ["Zn", "2a", 0.75, 0.25, 0], ["Zn", "2c", 0.25, 0.25, 0.6328], ["Ge", "2b", 0.75, 0.25, 0.5], ["Ge", "2c", 0.25, 0.25, 0.8649]], "relaxed_in": "r²SCAN", "before_relaxation": {"source": "a calculated one from the Materials Project", "space_group": "P4/nmm", "origin_choice": 2, "cell": {"a": 4.317, "c": 10.51}, "sites": [["Eu", "2c", 0.25, 0.25, 0.2503], ["Zn", "2a", 0.75, 0.25, 0], ["Zn", "2c", 0.25, 0.25, 0.633], ["Ge", "2b", 0.75, 0.25, 0.5], ["Ge", "2c", 0.25, 0.25, 0.8652]]}}, "notes_on_the_results": {"notes": ["The formation energy is relative to distorted bcc Eu (antiferromagnetic in r²SCAN), hcp Zn and diamond Ge.", "Another structure of this formula, one from the Materials Project in space group I4/mmm, lies 6 meV per atom above the crystal.", "The relaxed crystal is itself among the listed phases, one from the Materials Project, and the Materials Project or the COD lists a sample in its space group.", "The magnetic order is undecided, since the lowest states are too close to rank with confidence.", "Its electrons could fill whole bands, but these overlap the next by at least 0.70 eV."]}, "run_times": {"relaxation_and_ground_state": ["r²SCAN single point, 4 runs (10 atoms, spin-polarised): from 14 s (64 k-points) to 53 s (432 k-points) on 4 vCPUs, summing to 2.0 min.", "r²SCAN single point, 7 runs (spin-polarised): from 9 s (20 atoms, 128 k-points, light settings) to 25 s (20 atoms, 256 k-points) on 16 vCPUs (AMD EPYC), summing to 2.0 min.", "r²SCAN relaxation (10 atoms, 196 k-points, spin-polarised, 5 steps): 17 s on 16 vCPUs (AMD EPYC).", "r²SCAN single point with band energies, 4 runs (20 atoms, 256 k-points, spin-polarised): from 37 s (bands at 17 k-points) to 2.1 min (bands at 225 k-points) on 16 vCPUs (AMD EPYC), summing to 4.3 min.", "Together these used 1.9 vCPU-hours."]}}